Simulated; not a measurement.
{"formula": "Zr3Ru4Ga", "space_group": "P4/mmm", "property": "Bader charges", "method": {"name": "r²SCAN, with Bader's analysis of the density", "program": "our DFT code", "known_error": "In our tests on over 100 crystals, our DFT code's and VASP's mean charges of an element differed by 0.01 e in the median, and by about 0.3 e at most, in perchlorates, where our DFT code's match a calculation with all the electrons."}, "notes": ["Sites are numbered by element in the order of the structure's list, and are given only where an element's atoms differ by 0.05 e or more.", "A Bader charge is not an oxidation state: in a salt it's usually smaller, and in an alloy it also counts how the atoms share the space.", "Our own script averages the atoms' charges, and gives any maximum of the density on a bond between two like atoms of a non-metal or metalloid to those atoms.", "Electrons between the atoms, as in an electride, count as an atom's unless the density has a maximum there."], "structure": {"cell": {"a": 3.226, "c": 12.593}, "sites": [["Zr", "1a", 0, 0, 0], ["Zr", "2g", 0, 0, 0.2632], ["Ru", "2h", 0.5, 0.5, 0.1287], ["Ru", "2h", 0.5, 0.5, 0.3866], ["Ga", "1b", 0, 0, 0.5]], "relaxed_in": "r²SCAN", "starting_structure": "a calculated one from the Alexandria database"}, "values": {"mean_charges_e": {"Zr": 1.57, "Ru": -1.26, "Ga": 0.33}, "charges_of_unlike_sites_e": {"Ru1": -1.51, "Ru2": -1.01}, "mean_basin_volumes_Å3": {"Zr": 12.7, "Ru": 20.1, "Ga": 12.7}}, "ground_state": {"method": "r²SCAN", "program": "our DFT code", "energy_above_hull_meV_per_atom": 27, "magnetic_order": "none"}, "notes_on_the_results": {"notes": ["The remaining notes are on the crystal's structure and ground state.", "The crystal lies 27 meV per atom above another structure of this formula, one built by analogy with a form of Zr₃Ru₄In, in space group R-3m."]}, "run_times": {"this_property": ["Our DFT code, r²SCAN single point with Bader charges (8 atoms, 676 k-points): 21 s on 4 vCPUs (AMD EPYC)."]}}